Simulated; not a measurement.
{"formula": "RbPtF6", "space_group": "P-1", "property": "magnetic ordering temperature, exchange couplings and magnons", "method": {"name": "r²SCAN fit to collinear orders' energies, with a classical Monte Carlo", "program": "The DFT code and UppASD 6.0.2", "known_error": "On insulators in our tests, it came within a quarter of the measured ordering temperature for 8 of 17, and was mostly too high."}, "notes": ["These values belong to the calculated collinear order, which may well not be the real one, and another order would have others.", "The couplings are from the energies of collinear orders, with the relaxed crystal held. 20 runs were made, in cells of up to 64 atoms. The k-meshes have 40 to 84 points.", "The Curie–Weiss temperature is much rougher than an ordering temperature, and can have the wrong sign where couplings compete.", "A coupling's neighbours are the number of such pairs that an atom of its first site has, on average.", "With the same couplings, quantum spins S would have mean-field and Curie–Weiss temperatures (S + 1)/S times as large as these classical ones.", "The values leave out spin–orbit coupling.", "The remaining notes are on the crystal's structure and ground state.", "The ground state's two gaps alone don't show whether spin–orbit coupling has inverted the bands.", "The magnetic orders were compared without spin–orbit coupling, which is strong on Pt, and can change which is lowest.", "r²SCAN can choose the wrong magnetic order, or give one to a crystal that really has none."], "caution": "Some of these results are doubtful; see the notes after them.", "values": {"curie_temperature_K": 20, "mean_field_temperature_K": 32, "curie_weiss_temperature_K": 32, "model_keeps_the_order": true, "magnon_bandwidth_meV": 33, "spin_wave_stiffness_meV_Å2": 51, "exchange_stiffness_pJ_per_m": 0.16, "mean_spins_with_what_they_induce_μB": {"Pt": 1.0}, "chief_couplings": [{"pair": "Pt–Pt", "distance_Å": 4.96, "neighbours": 2, "J_meV": 2.19}, {"pair": "Pt–Pt", "distance_Å": 5.03, "neighbours": 2, "J_meV": 1.73}, {"pair": "Pt–Pt", "distance_Å": 5.16, "neighbours": 2, "J_meV": 0.15}, {"pair": "Pt–Pt", "distance_Å": 6.71, "neighbours": 2, "J_meV": 0.12}]}, "structure": {"cell": {"a": 4.96, "b": 5.032, "c": 5.157, "alpha": 97.63, "beta": 96.54, "gamma": 97.57}, "sites": [["Rb", "1a", 0, 0, 0], ["Pt", "1h", 0.5, 0.5, 0.5], ["F", "2i", 0.1809, 0.5794, 0.3078], ["F", "2i", 0.2938, 0.183, 0.5729], ["F", "2i", 0.4253, 0.709, 0.8169]], "relaxed_in": "r²SCAN", "starting_structure": "a calculated one, made by putting other elements into a structure from the Materials Project or the Crystallography Open Database and relaxing it with the learned potential PET-OMat"}, "ground_state": {"method": "r²SCAN", "program": "dft", "energy_above_hull_meV_per_atom": 0, "magnetic_order": "ferromagnetic"}, "notes_on_the_results": {"notes": ["They are fitted to E = −Σ J e·e over pairs of unit vectors, so a positive J favours parallel spins. There are 7 couplings, out to 7.6 Å, which take in those of longer bonds. Of the couplings, 3 are too small to tell from none, and taken as none. The fit has no separate term for 2 bonds within that reach, the shortest at 7.52 Å, so their couplings are either missing or taken in by others. The fit misses the energies by 0.12 meV per spin, where those energies span 8.3 meV per spin. So large a misfit could hide weak couplings that matter, so the results are rough. In this method it is a metal, whose couplings can reach much further than these cells show, so the fit is rougher than an insulator's.", "All of one atom's couplings add up to: Pt +8.38 meV.", "In the model this order is stable against every small turn, so no spiral, canting or other order lies lower.", "Moments this small change their size as they turn, which the model leaves out, so the temperatures may be wrong by a factor of two or more.", "The magnons are from linear spin-wave theory without anisotropy. Their stiffness is the geometric mean of three principal values that run from 14 to 120 meV Å². The higher magnons would be broadened by the electrons' spin flips. The model holds these small moments at a fixed size, so its magnons may be far off.", "The remaining notes are on the crystal's structure and ground state.", "The crystal's relaxation began in space group R-3m with 8 atoms in the primitive cell, and didn't keep that symmetry.", "Without a U, the gap in r²SCAN of a compound with moments on an open d shell can be several times too narrow.", "Spin–orbit coupling takes the ground state's largest spin moment from 0.39 to 0.20 μB."]}, "run_times": {"this_property": ["r²SCAN single point, 20 runs (spin-polarised): from 49 s (32 atoms, 84 k-points) to 5.5 min (64 atoms, 48 k-points) on 16 vCPUs (Intel Xeon), summing to 43 min.", "UppASD, classical Heisenberg Monte Carlo temperature scan with the model's ground state and spin waves (4 spins and 16 couplings per cell, supercells of some thousands of spins): 23 s on 16 vCPUs (AMD EPYC).", "Together these used 12 vCPU-hours."]}}